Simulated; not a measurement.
{"formula": "Li3Cr2(PO4)2F2", "space_group": "P-1", "property": "band gap", "method": {"name": "HSE06, without phonons or spin–orbit coupling", "program": "dft", "known_error": "In our tests on 44 magnetic insulators of 3d metals, HSE06 missed the measured gap, mostly an edge of absorption, by 0.7 eV on average, and was usually too wide."}, "notes": ["The least direct gap is taken within one spin.", "Excitations within a partly filled d shell can absorb light far below this gap.", "Coordinates of k are in the reciprocal axes of the conventional cell.", "The remaining notes are on the crystal's structure and ground state.", "r²SCAN+U can choose the wrong magnetic order, or give one to a crystal that really has none."], "values": {"band_gap_eV": 2.66, "gap_type": "indirect", "valence_top_at": "zone-boundary point k = (0, 0.5, −0.5)", "conduction_bottom_at": "zone-boundary point k = (0.5, −0.5, 0)", "least_direct_gap_eV": 2.71, "least_direct_gap_at": "zone-boundary point k = (0.5, 0.5, −0.5)", "sizes_of_the_largest_moments_within_atomic_spheres_μB": {"Cr": 3.16}}, "structure": {"cell": {"a": 5.2, "b": 5.206, "c": 7.439, "alpha": 105.88, "beta": 107.12, "gamma": 97.45}, "sites": [["Li", "1a", 0, 0, 0], ["Li", "2i", 0.4156, 0.2604, 0.3518], ["Cr", "1c", 0, 0.5, 0], ["Cr", "1g", 0, 0.5, 0.5], ["P", "2i", 0.3644, 0.1752, 0.7386], ["O", "2i", 0.2046, 0.2467, 0.8823], ["O", "2i", 0.2532, 0.879, 0.598], ["O", "2i", 0.3287, 0.8097, 0.1459], ["O", "2i", 0.3502, 0.3733, 0.6153], ["F", "2i", 0.0879, 0.3327, 0.2044]], "relaxed_in": "r²SCAN+U (U = 1 eV on Cr)", "starting_structure": "a calculated one from the Materials Project"}, "ground_state": {"method": "r²SCAN+U", "program": "dft", "energy_above_hull_meV_per_atom": 36, "band_gap_eV": 1.19, "magnetic_order": "ferromagnetic"}, "notes_on_the_results": {"notes": ["Both edges belong to the majority spin."]}, "run_times": {"this_property": ["HSE06 single point with band energies (17 atoms, 48 k-points, bands at 4 k-points, spin-polarised): 43 s on 16 vCPUs (AMD EPYC)."]}}